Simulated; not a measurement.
{"formula": "TiPd6Al", "space_group": "P4/mmm", "property": "electric field gradients and quadrupole couplings", "method": {"name": "r²SCAN", "program": "our DFT code", "known_error": "In our tests on 74 crystals, 83 quadrupole couplings of various elements lay typically 10% from the measured ones, and within 25% four times in five, though small ones can be far off."}, "notes": ["The gradients are for atoms at rest. Vzz is the tensor's principal value of largest size. A coupling is the size of eQVzz/h, for the isotope's tabulated quadrupole moment Q (Stone, IAEA, INDC(NDS)-0833, 2021). A site's number counts its element's sites in the structure's order."], "caution": "Some of these results are doubtful; see the notes after them.", "values": {"sites": {"Ti": {"Vzz_1e21_V_per_m2": 0.01}, "Pd1": {"Vzz_1e21_V_per_m2": -9.36, "asymmetry": 0.0, "isotope": "105Pd", "quadrupole_coupling_size_MHz": 149, "highest_NQR_line_MHz": 44.8}, "Pd2": {"Vzz_1e21_V_per_m2": -5.24, "asymmetry": 0.0, "isotope": "105Pd", "quadrupole_coupling_size_MHz": 83.7, "highest_NQR_line_MHz": 25.1}, "Pd3": {"Vzz_1e21_V_per_m2": -7.63, "asymmetry": 0.04, "isotope": "105Pd", "quadrupole_coupling_size_MHz": 122, "highest_NQR_line_MHz": 36.5}, "Al": {"Vzz_1e21_V_per_m2": 0.03}}}, "structure": {"cell": {"a": 3.895, "c": 7.714}, "sites": [["Ti", "1a", 0, 0, 0], ["Pd", "1c", 0.5, 0.5, 0], ["Pd", "1d", 0.5, 0.5, 0.5], ["Pd", "4i", 0, 0.5, 0.2498], ["Al", "1b", 0, 0, 0.5]], "relaxed_in": "r²SCAN", "starting_structure": "a calculated one from the Alexandria database"}, "ground_state": {"method": "r²SCAN", "program": "our DFT code", "energy_above_hull_meV_per_atom": 0, "magnetic_order": "none"}, "notes_on_the_results": {"notes": ["At Al, a coarser mesh of k-points changes the gradient by 21%.", "By Löwdin's projections, Al's p orbital along the axis of Vzz holds 0.71 electrons, and the two across it 0.67 each on average. These counts move charge from anions to cations, so they compare only between sites with like neighbours, and to about 0.03 electron. In our tests an imbalance of under 0.2 electron followed the gradient poorly.", "The gradient at Pd1, Pd2 and Pd3 is what is left of large parts that cancel. In our repeats of gradients over 0.3 × 10²¹ V/m² that passed our other checks, our DFT code's and VASP's sizes differed by over a quarter at 3 of 36 sites of Pd and 12 of 55 of Pt.", "At Ti, Pd1, Pd2 and Pd3, a coarser mesh of k-points may change the gradient by up to a quarter, or by 0.04 × 10²¹ V/m² where it is small.", "At Ti the asymmetry comes out as 0.00, and 49Ti's coupling and highest NQR line as 0.065 and 0.014 MHz. Only Vzz is given as a value, and it shows only that the gradient is near zero, since in a metal so small a one may be mostly the k-mesh's noise.", "At Al the asymmetry comes out as 0.00, with Vzz along c, and 27Al's coupling and highest NQR line as 0.102 and 0.031 MHz. Only Vzz is given as a value, and it shows only that the gradient is near zero, since in a metal so small a one may be mostly the k-mesh's noise."]}, "run_times": {"this_property": ["Our DFT code, r²SCAN single point with electric field gradients (8 atoms, 3,388 k-points): 17 s on 16 vCPUs (AMD EPYC).", "Our DFT code, r²SCAN single point with electric field gradients (8 atoms, 1,536 k-points): 30 s on 4 vCPUs (AMD EPYC).", "Our DFT code, r²SCAN single point (8 atoms, 810 k-points): 22 s on 4 vCPUs (AMD EPYC).", "Together these used 8.0 vCPU-minutes."]}}